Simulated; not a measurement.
{"formula": "NiI3", "space_group": "C2/m", "property": "magnetic ground state among collinear orders", "method": {"name": "r²SCAN+U+rVV10 (U = 2.4 eV on Ni)", "program": "dft", "known_error": "On oxides and halides with a U in our tests, it told rightly whether a magnet has a net moment or is an antiferromagnet in 158 of 184, missed measured ordered moments by 0.3 μB on average, and gave an order to 10 of 11 that really have none. Its competing phases and elements may have used any of our builds. Put on one zero, their energies agreed within 0.13 meV per atom in nine of ten, but about one magnetic run in fifty ended in another state."}, "notes": ["The moments are spins alone, and a site's is that within a sphere whose radius is about 0.4 of its atom's shortest bond.", "A label such as I2 counts that element's sites, in the structure's order.", "The values with spin–orbit coupling rest on a further run, with no atom moved and the spins started along c. All the others leave it out.", "The polarisation is averaged over about 0.1 eV.", "Moments that are too large can reverse the polarisation's sign, as they do in iron."], "caution": "Some of these results are doubtful; see the notes after them.", "structure": {"cell": {"a": 6.816, "b": 12.478, "c": 6.875, "beta": 119.8}, "sites": [["Ni", "4g", 0, 0.162, 0], ["I", "4i", 0.2528, 0, 0.2538], ["I", "8j", 0.2384, 0.1715, 0.7589]], "relaxed_in": "r²SCAN+U+rVV10 (U = 2.4 eV on Ni)", "starting_structure": "a calculated one from the Open Quantum Materials Database"}, "values": {"magnetic_order": "ferromagnetic", "kind_of_order_is_decided_in_this_method": true, "net_moment_μB_per_formula_unit": 1.76, "magnetisation_T": 0.16, "site_moments_μB": {"Ni": 1.46, "I2": 0.09}, "spin_polarisation_at_fermi_level_percent": 12, "with_spin_orbit": {"sizes_of_spin_moments_μB": {"Ni": 1.45}, "net_spin_moment_μB_per_formula_unit": 1.74}, "without_it_on_the_same_k_points": {"sizes_of_spin_moments_μB": {"Ni": 1.46}, "net_spin_moment_μB_per_formula_unit": 1.71}, "list_of_orders": [{"order": "parallel spins", "energy_meV_per_magnetic_atom": 0}, {"order": "spins opposed in none of the Ni–Ni pairs at 3.81 Å, none at 3.84 Å and all at 7.01 Å", "energy_meV_per_magnetic_atom": 9.1}, {"order": "spins opposed in half of the Ni–Ni pairs at 3.81 Å, none at 3.84 Å and half at 7.01 Å", "energy_meV_per_magnetic_atom": 17.9}, {"order": "spins opposed in half of the Ni–Ni pairs at 3.81 Å, none at 3.84 Å and all at 7.01 Å", "energy_meV_per_magnetic_atom": 23}, {"order": "spins opposed in all of the Ni–Ni pairs at 3.81 Å, none at 3.84 Å and all at 7.01 Å", "energy_meV_per_magnetic_atom": 42}]}, "ground_state": {"method": "r²SCAN+U+rVV10", "program": "dft", "energy_above_hull_meV_per_atom": 113}, "notes_on_the_results": {"notes": ["By their coarse meshes of k-points, the list's energies can be several meV off.", "This is the lowest state found from 19 collinear starts. The list's distances and energies, per Ni, are from rougher runs with fewer k-points, on the structure to which parallel spins first relaxed. The list leaves out further states, from +26 up.", "The electrons with a U may settle in several states, and this is the lowest that a search found in this cell.", "The crystal comes out as a metal with its U, which suits insulators: a U favours moments, and an order of charges or orbitals that would open a gap can be missed."]}}